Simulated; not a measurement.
{"formula": "Ba2GeN", "space_group": "Pnma", "property": "Bader charges", "method": {"name": "r²SCAN+rVV10, with Bader's analysis of the density", "program": "our DFT code", "known_error": "In our tests on over 100 crystals, our DFT code's and VASP's mean charges of an element differed by 0.01 e in the median, and by about 0.3 e at most, in perchlorates, where our DFT code's match a calculation with all the electrons."}, "notes": ["A Bader charge is not an oxidation state: in a salt it's usually smaller, and in an alloy it also counts how the atoms share the space.", "Our own script averages the atoms' charges, and gives any maximum of the density on a bond between two like atoms of a non-metal or metalloid to those atoms.", "Electrons between the atoms, as in an electride, count as an atom's unless the density has a maximum there."], "caution": "The crystal's structure or ground state is in some doubt; see the notes after the results.", "values": {"mean_charges_e": {"Ba": 1.2, "Ge": -0.76, "N": -1.65}, "mean_basin_volumes_Å3": {"Ba": 28.4, "Ge": 36.6, "N": 16.6}}, "structure": {"cell": {"a": 7.7, "b": 5.667, "c": 10.092}, "sites": [["Ba", "4c", 0.0267, 0.25, 0.2036], ["Ba", "4c", 0.1615, 0.25, 0.5742], ["Ge", "4c", 0.2326, 0.25, 0.9041], ["N", "4c", 0.3461, 0.25, 0.069]], "relaxed_in": "r²SCAN+rVV10", "starting_structure": "a calculated one from the Alexandria database"}, "ground_state": {"method": "r²SCAN+rVV10", "program": "our DFT code", "energy_above_hull_meV_per_atom": 25, "magnetic_order": "ferromagnetic", "kind_of_order_is_decided_in_this_method": false}, "notes_on_the_results": {"notes": ["The remaining notes are on the crystal's structure and ground state.", "The magnetic order is undecided, since the lowest states are too close to rank with confidence. DFT often gives a metal weak moments that the real one lacks, so this one's may not be real."]}, "run_times": {"this_property": ["Our DFT code, r²SCAN+rVV10 single point with Bader charges (16 atoms, 210 k-points, spin-polarised): 78 s on 16 vCPUs (AMD EPYC)."]}}